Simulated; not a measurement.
{"formula": "Cu2ZnGeS4", "space_group": "I-4", "property": "the band gap in LAK, TASK, mTASK or HLE17, semilocal stand-ins for a hybrid", "method": {"name": "a meta-GGA made for gaps, starting from the crystal as relaxed in r²SCAN", "program": "VASP 6.6.1", "settings": {"functional": "mTASK"}, "run_in": "mTASK", "in_general": "Each meta-GGA is self-consistent on the ground state's structure and magnetic order, without spin–orbit coupling. Against measured gaps, our mean signed errors for s–p semiconductors and for insulators over 4.5 eV were: TASK +0.1 and −0.5 eV, mTASK +0.4 and +0.5, LAK −0.2 and −2.4, HLE17 −0.3 and −1.7, and r²SCAN −0.6 and −2.5. All were low for oxides with empty d shells, and TASK averaged −0.7 in oxides and fluorides. VASP gives the levels, and our own scripts find the band edges. Any check in GPAW calls Libxc through a wrapper of our own for LAK and HLE17, and makes some of its PAW files afresh."}, "values": {"band_gap_in_mTASK_in_eV": 1.49, "excess_of_the_least_direct_gap_over_the_band_gap_in_mTASK_in_eV": 0.06}, "structure": {"cell": {"a": 5.308, "c": 10.526}, "sites": [["Cu", "2a", 0, 0, 0], ["Cu", "2c", 0, 0.5, 0.25], ["Zn", "2b", 0, 0, 0.5], ["Ge", "2d", 0, 0.5, 0.75], ["S", "8g", 0.2423, 0.2501, 0.8729]], "relaxed_in": "r²SCAN", "starting_structure": "a calculated one from the Materials Cloud three-dimensional crystals database, as copied in the data set Massive Atomic Diversity"}, "notes_on_the_results": {"notes": ["Band gap in mTASK, by VASP, on the structure that r²SCAN gave: 1.49 eV, indirect, from Γ to the zone-boundary point k = (0.5, 0.5, 0). The least direct gap is 1.54 eV, at Γ. Here k is in the reciprocal axes of the conventional cell.", "Band gap in r²SCAN itself, by our DFT code in the ground state: 1.02 eV, direct, at Γ."]}, "run_times": {"this_calculation": ["VASP, mTASK ground state and band-edge search (8 atoms, 75 k-points): 3.1 min on 16 vCPUs (AMD EPYC)."]}}